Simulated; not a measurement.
{"formula": "Fe4ZnGaC2", "space_group": "P-6m2", "property": "magnetic moments under pressure", "method": {"name": "r²SCAN, from cells of slightly less and more volume with the shape and atoms relaxed, at 0 K", "program": "dft", "known_error": "In our tests of r²SCAN on three strongly magnetic metals, the net moment's fall with pressure was within 12% of the measured one in two of them, but three times too small in YFe₂, and in 29 crystals whose d ln m/d ln V was 1 or more, another meta-GGA found no magnetic order in half, and typically differed by a factor of two in the rest."}, "notes": ["The remaining notes are on the crystal's structure and ground state.", "r²SCAN puts the magnetic metals Cr, Fe and Co too low in energy beside many of their compounds, so one that has been made can seem unstable, most of all where that element is among its competing phases.", "r²SCAN can give a metal moments that are too large, or that the real one lacks, and can choose the wrong order."], "structure": {"cell": {"a": 2.814, "c": 12.256}, "sites": [["Fe", "2g", 0, 0, 0.3368], ["Fe", "2h", "1/3", "2/3", 0.1703], ["Zn", "1a", 0, 0, 0], ["Ga", "1d", "1/3", "2/3", 0.5], ["C", "2i", "2/3", "1/3", 0.2503]], "relaxed_in": "r²SCAN", "starting_structure": "a calculated one from the Open Quantum Materials Database"}, "values": {"log_moment_slope_with_log_volume": 0.65, "hydrostatic_bulk_modulus_GPa": 186}, "ground_state": {"method": "r²SCAN", "program": "dft", "energy_above_hull_meV_per_atom": 191, "magnetic_order": "antiferromagnetic"}, "notes_on_the_results": {"notes": ["With 2% less and more volume (steps of 0.02 in ln V), and the shape and atoms relaxed, in the same magnetic order, the pressure changes by +3.90 and −3.54 GPa, which is a bulk modulus of 186 GPa. Each 1% of volume changes a by 0.34% and c by 0.33%.", "The integral of the spin density's size, which is 0.92 μB per atom, changes by −1.30% when squeezed and by +1.30% when stretched, so d ln m/d ln V is 0.65."]}, "run_times": {"this_property": ["r²SCAN relaxation in a fixed cell, 5 runs (8 atoms, 1,296 k-points, spin-polarised): from 34 s to 47 s (both of those: 3 steps) on 16 vCPUs (Intel Xeon), summing to 3.4 min."]}}